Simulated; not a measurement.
{"formula": "CuHfTiS4", "space_group": "Imma", "property": "relaxed structure and formation energy", "method": {"name": "r²SCAN", "program": "dft", "known_error": "On compounds other than oxides and halides in our tests, it missed measured formation enthalpies by 0.06 eV per atom and volumes by 1.6% on average. Its competing phases and elements may have used any of our builds. Put on one zero, their energies agreed within 0.13 meV per atom in nine of ten, but about one magnetic run in fifty ended in another state."}, "notes": ["A learned potential took the relaxation's first steps, and DFT finished it. No distortion of lower symmetry was looked for, except any that an order of spins or orbitals brings, so the crystal may be unstable against one.", "The values with spin–orbit coupling rest on a further run, with no atom moved and the spins started along c. All the others leave it out.", "The hull is built from a list of measured and predicted phases of these elements, in the same method. Most of those were relaxed by a learned potential and then loosely by DFT, which in a few left the potential's cell as it was.", "In our tests the cohesive energies of 22 transition metals missed by 0.4 eV per atom on average, and a compound carries its elements' errors in proportion.", "The states at the Fermi level are averaged over about 0.1 eV.", "A label such as S1 counts that element's sites, in the structure's order.", "Our list of phases has no other structure of this formula, so none was compared.", "Without a U, r²SCAN can turn an insulating sulfide or selenide with moments into a metal, as r²SCAN did GaV₄S₈ in our tests, though most such metals had no gap in HSE06 either.", "r²SCAN can give a metal moments that are too large, or that the real one lacks, and can choose the wrong order."], "caution": "Some of these results are doubtful; see the notes after them.", "values": {"formation_energy_eV_per_atom": -1.446, "energy_above_hull_meV_per_atom": 7, "cohesive_energy_eV_per_atom": 5.27, "band_gap_eV": 0.0, "states_at_fermi_level_per_eV_per_atom": 0.33, "unenhanced_sommerfeld_coefficient_mJ_per_K2_per_mol_of_atoms": 0.77, "density_g_per_cm3": 5.25, "volume_Å3_per_atom": 18.89, "magnetic_order": "ferrimagnetic", "kind_of_order_is_decided_in_this_method": false, "net_moment_μB_per_formula_unit": 0.07, "formation_energy_with_spin_orbit_eV_per_atom": -1.445, "band_gap_with_spin_orbit_eV": 0.0, "states_at_fermi_level_with_spin_orbit_per_eV_per_atom": 0.33, "dimensions_of_bonding": 3, "is_polar": false, "nearest_neighbours_Å": {"Cu–S": 2.27, "Ti–S": 2.48, "Hf–S": 2.54}, "neighbours": {"Cu": "4 S (2 at 2.27 and 2 at 2.28 Å) [CuS₄ tetrahedron, angles 104 to 115°]", "Hf": "6 S at 2.54 Å [HfS₆ octahedron]", "Ti": "6 S (4 at 2.48 and 2 at 2.49 Å) [TiS₆ octahedron]", "S1": "1 Cu at 2.27 Å, 2 Ti at 2.48 Å and 1 Hf at 2.54 Å", "S2": "1 Cu at 2.28 Å, 1 Ti at 2.49 Å and 2 Hf at 2.54 Å"}, "shortest_distances_of_other_pairs_Å": {"Ti–Ti": 3.56, "Hf–Ti": 3.6, "Hf–Hf": 3.64}, "lowest_mixture_of_other_formulas": [{"formula": "CuTi2S4", "space_group": "Fd-3m", "share_of_atoms": 0.5, "formation_energy_eV_per_atom": -1.359, "structure_is_from": "the Materials Project"}, {"formula": "HfS2", "space_group": "P-3m1", "share_of_atoms": 0.429, "formation_energy_eV_per_atom": -1.804, "structure_is_from": "the Materials Project"}, {"formula": "Cu", "share_of_atoms": 0.071}], "energy_above_that_mixture_meV_per_atom": 7}, "structure": {"cell": {"a": 7.123, "b": 7.288, "c": 10.187}, "sites": [["Cu", "4e", 0, 0.25, 0.6318], ["Hf", "4a", 0, 0, 0], ["Ti", "4c", 0.25, 0.25, 0.25], ["S", "8h", 0, 0.0125, 0.2489], ["S", "8i", 0.2479, 0.25, 0.0055]], "relaxed_in": "r²SCAN", "before_relaxation": {"source": "a calculated one from the Alexandria database", "space_group": "Imma", "cell": {"a": 7.121, "b": 7.314, "c": 10.194}, "sites": [["Cu", "4e", 0, 0.25, 0.6322], ["Hf", "4a", 0, 0, 0], ["Ti", "4c", 0.25, 0.25, 0.25], ["S", "8h", 0, 0.0134, 0.2495], ["S", "8i", 0.2484, 0.25, 0.0065]]}}, "notes_on_the_results": {"notes": ["Through its 4 S, Cu shares corners with 6 Hf and 6 Ti. Through its 6 S, Hf shares edges with 2 Hf and 4 Ti, and corners with 6 Cu. Through its 6 S, Ti shares edges with 4 Hf and 2 Ti, and corners with 6 Cu.", "The formation energy is relative to fcc Cu, hcp Hf, ω-Ti (lower in r²SCAN than its usual form) and orthorhombic S₈.", "The magnetic order is undecided, since the lowest states are too close to rank with confidence.", "In its magnetic order, a distortion shifts atoms by up to 0.04 Å, which is averaged out in the structure that is given."]}, "run_times": {"relaxation_and_ground_state": ["The learned potential PET-MAD, first guess at the structure, which DFT may not use (14 atoms): 11 s on 4 vCPUs (AMD EPYC).", "r²SCAN single point, 4 runs (14 atoms): from 16 s (5×5×5 k-mesh, light settings) to 28 s (128 k-points, spin-polarised, light settings) on 4 vCPUs (AMD EPYC), summing to 89 s.", "r²SCAN single point, 13 runs (spin-polarised): from 13 s (14 atoms, 5×5×5 k-mesh, light settings) to 3.2 min (28 atoms, 192 k-points) on 16 vCPUs (AMD EPYC), summing to 10 min.", "r²SCAN relaxation, 3 runs (spin-polarised): from 29 s (14 atoms, 144 k-points, 5 steps) to 5.9 min (28 atoms, 192 k-points, 6 steps) on 16 vCPUs (AMD EPYC), summing to 10 min.", "r²SCAN single point with band energies (28 atoms, 192 k-points, bands at 149 k-points, spin-polarised): 3.3 min on 16 vCPUs (AMD EPYC).", "r²SCAN single point with density of states (28 atoms, 32 k-points, 256-point k-mesh for the density of states, spin-polarised): 68 s on 16 vCPUs (AMD EPYC).", "r²SCAN+SOC single point with density of states (28 atoms, 32 k-points, 256-point k-mesh for the density of states): 2.5 min on 16 vCPUs (AMD EPYC).", "Together these used 7.3 vCPU-hours."]}}